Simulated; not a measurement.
{"material": "amorphous SiO₂/largely crystalline HfO₂ with an oxide layer of 50% Al and 50% Ta, at 10.9×10¹⁴ cations/cm²", "family": "thinner and thicker dipole layers between amorphous silica and largely crystalline hafnia", "design": {"dopant": "Ta", "codopant": "Al", "share": 50, "cations": 12}, "added_cations_1e14_per_cm2": {"Al": 5.44, "Ta": 5.44}, "method": "Learned potentials made this structure. NEP89 quenched the two films, and PET-MAD relaxed them, and then, with every mass set to 25 u, melted the middle of the stack at 5000 K, held it at 3200 K for 4.5 ps, cooled it to 1400 K in 9 ps and then to 100 K, and relaxed it. r²SCAN at 500 eV (PAW, Γ point, dipole correction) then relaxed it for up to 12 steps, towards 0.12 eV/Å. Atoms tagged 0 stayed where the potentials put them, and those tagged 2 moved as one body. The undoped stacks' and crystalline oxides' values were calculated beforehand in the DFT code, with the same PAW files. A threshold shift is the vacuum step of a blank, which is the same stack with a layer of HfO₂, less this stack's. The blank's layer has as many cations as this one. What HSE06 adds to the blank is taken from a blank with eight. No cell was tested for whether bonds still join the silica to the hafnia.", "check_against_measurements": "At this dose the method failed its check. With La, Al and Y, mean shifts from the blank were 0.37 V off, where predicting no shift gives 0.29, though the three came out in the measured order. From the stack with no layer, which wasn't the check's zero, they were 0.20 V off. The measured values were interpolated or scaled from other doses, and the other elements and quantities are unchecked at this one. Measured with Al alone, in other stacks: +40 mV for each 10¹⁴/cm² (Suarez-Segovia et al., IEEE Electron Device Letters), and +0.12 V for 0.56 nm of its oxide (Zheng et al., IEEE Transactions on Electron Devices, 2022). Measured with Ta alone, in other stacks: about +0.1 V from a cap of unknown dose (Sato et al., VLSI Symposium 2008).", "limits": "There is no silicon channel, gate metal or fixed charge, and the layer was put at the interface by hand. The potentials have no explicit long-range electrostatics. PET-MAD's energies favour large dipoles more than r²SCAN's do, so it probably exaggerates differences between layers. The slab's free faces can set its gap. The melt's height is fixed by an assumed volume for each oxide, which the added thickness mostly repeats.", "note": "This is one small glass. Its step scatters from glass to glass by 0.6 to 1.2 V, depending on the layer, so only the mean of many is a prediction. A state's shares are as the DFT code divides it among the atoms, and another division would give other shares.", "zero_of_the_shifts": "The blank only adds HfO₂ to HfO₂, which should shift nothing, yet its vacuum step lies 0.41 ± 0.05 V from that of the stack with no layer, for an unknown cause. So the zero of these shifts is unsure by about that much, and those from the blank were mostly more negative than the measured ones.", "threshold_shift_of_all_cells_V": {"mean": 0.024, "standard_error": 0.073, "cells": 128, "mean_from_the_stack_with_no_layer": 0.434}, "r2SCAN": {"vacuum_step_hafnia_less_silica_eV": -1.297, "slab_gap_eV": 4.093, "highest_filled_state_shares": {"Si": 0.0, "O": 0.94, "Hf": 0.04, "Ta": 0.0, "Al": 0.01}, "lowest_empty_state_shares": {"Si": 0.0, "O": 0.36, "Hf": 0.13, "Ta": 0.51, "Al": 0.0}, "threshold_shift_V": -0.157, "largest_force_left_eV_per_angstrom": 0.109, "dopants": {"Al": {"effective_coordination_number": 4.13, "oxygen_bond_angstrom": 1.774, "share_of_its_oxygens_on_Si": 0.32, "share_of_its_oxygens_on_Hf": 0.41}, "Ta": {"effective_coordination_number": 4.75, "oxygen_bond_angstrom": 1.916, "share_of_its_oxygens_on_Si": 0.23, "share_of_its_oxygens_on_Hf": 0.35}}, "Si_O_Si_bridges": 41, "oxygens_on_one_Si": 14, "O_O_bonds": 0}, "structure_from_the_learned_potentials": {"cell_angstrom": [10.5, 10.5, 31.0], "elements": "Si O O O O Si O Si O O O O O O O O Si O O O O Si Si O Si Si Si Si O O O O O O O O O Si O O O Si Si O O O Si O Si Si Si Si O O Si O O O O O O O Si Si O O Si Si O Si O O O O O O O Hf O O O O O O Hf Hf Hf Hf Hf Hf Hf O O Hf Hf Hf Hf Hf Hf Hf Hf Hf Hf O O O O O Hf O O O Hf O O Hf O O O O O O O O O O O O O Hf O O Hf O O O O O Hf O O O O O O O O O O O Ta Al O Ta Ta Ta O O O Ta O Al O O Al O O O Ta Al O O Al O Al O O O O O", "tags": "000001100110010111111111100010001000000110111110011101001001010011111110221112121112121112222121111112212212211121221112221222122211222211122112111111111111111111111111111111111111", "positions_angstrom": [[9.438, 1.567, 7.609], [3.667, 6.087, 7.769], [10.252, 8.343, 5.989], [7.912, 2.169, 7.762], [0.241, 3.894, 8.89], [8.498, 9.316, 11.785], [2.161, 7.518, 18.076], [0.986, 3.529, 7.517], [6.335, 0.138, 7.524], [7.721, 6.047, 12.572], [5.328, 2.221, 12.095], [3.45, 8.221, 9.292], [4.907, 9.695, 5.632], [0.312, 1.955, 11.33], [9.073, 8.654, 8.488], [1.94, 10.149, 14.859], [6.556, 4.265, 17.978], [7.913, 3.957, 17.162], [1.928, 5.508, 9.581], [4.103, 8.304, 15.12], [3.867, 0.556, 13.345], [7.915, 7.074, 13.841], [8.752, 2.611, 16.946], [8.396, 8.556, 13.242], [0.272, 5.247, 9.734], [6.342, 1.71, 7.879], [2.511, 9.424, 8.702], [1.383, 8.343, 6.192], [7.291, 10.394, 11.647], [2.467, 2.821, 7.639], [5.47, 8.047, 7.572], [5.261, 2.635, 7.063], [6.213, 4.219, 13.445], [9.355, 0.16, 6.828], [1.267, 4.969, 6.843], [10.402, 2.577, 6.753], [9.43, 6.233, 9.229], [3.481, 10.419, 6.044], [10.253, 1.352, 9.003], [1.667, 10.332, 9.825], [4.765, 6.267, 9.883], [2.72, 5.62, 6.522], [1.488, 7.311, 11.863], [10.481, 4.705, 11.22], [5.809, 2.066, 9.445], [2.072, 2.366, 15.673], [3.369, 5.485, 10.408], [7.583, 8.795, 6.243], [6.082, 9.27, 6.708], [5.431, 3.126, 10.632], [5.005, 3.152, 13.605], [9.535, 7.735, 9.757], [2.229, 6.995, 5.758], [9.853, 10.084, 11.204], [9.071, 9.065, 6.9], [2.196, 9.582, 5.473], [2.797, 6.31, 11.701], [1.453, 8.596, 7.798], [3.56, 4.339, 5.856], [6.577, 7.207, 14.81], [3.37, 10.364, 7.684], [8.343, 8.072, 10.773], [4.518, 7.212, 8.581], [3.714, 2.834, 6.542], [0.686, 7.373, 15.869], [6.036, 5.657, 17.328], [10.242, 3.323, 12.059], [7.369, 4.487, 12.324], [4.003, 3.951, 10.531], [0.294, 0.65, 10.362], [6.644, 4.17, 10.884], [3.457, 1.497, 5.613], [0.313, 9.882, 23.5], [3.817, 2.109, 23.708], [9.796, 7.156, 18.197], [5.849, 0.264, 17.21], [3.69, 3.552, 19.978], [7.316, 0.636, 25.089], [8.992, 6.404, 14.815], [7.311, 9.882, 23.502], [9.101, 0.812, 21.793], [5.587, 3.616, 21.79], [2.026, 3.482, 21.877], [5.563, 7.043, 25.52], [7.268, 5.182, 21.376], [3.815, 0.635, 25.088], [7.742, 10.434, 17.981], [7.278, 10.236, 21.333], [2.257, 7.626, 20.072], [2.064, 8.474, 23.985], [9.064, 3.227, 24.004], [9.062, 4.601, 25.474], [2.065, 1.786, 25.524], [9.134, 7.68, 19.924], [5.564, 8.473, 23.984], [0.313, 10.0, 21.446], [2.113, 2.172, 20.064], [5.469, 2.423, 20.08], [5.466, 7.642, 20.074], [3.8, 4.948, 21.385], [3.897, 10.259, 21.438], [7.313, 5.893, 25.099], [3.813, 5.893, 25.098], [5.603, 8.78, 21.804], [9.063, 7.042, 25.52], [5.562, 9.847, 25.451], [9.037, 8.732, 21.902], [2.062, 4.601, 25.473], [5.565, 3.225, 24.005], [3.969, 1.025, 19.642], [0.233, 3.415, 19.928], [2.156, 0.769, 21.551], [0.313, 5.892, 25.098], [3.768, 8.999, 19.803], [3.812, 4.633, 23.519], [0.315, 0.636, 25.088], [0.491, 8.563, 20.067], [5.546, 0.887, 21.675], [9.269, 5.995, 21.194], [0.313, 4.634, 23.518], [5.564, 4.601, 25.473], [7.314, 4.635, 23.518], [2.188, 8.744, 21.884], [0.314, 2.111, 23.709], [9.067, 9.846, 25.452], [2.063, 7.042, 25.518], [1.707, 1.904, 18.066], [3.814, 7.357, 23.703], [0.313, 7.356, 23.701], [9.064, 8.472, 23.985], [3.914, 6.366, 19.86], [6.947, 4.274, 19.621], [2.066, 3.225, 24.004], [9.065, 1.785, 25.526], [7.314, 7.356, 23.702], [7.316, 2.111, 23.71], [8.952, 3.477, 21.757], [6.188, 9.698, 19.468], [0.31, 4.718, 21.455], [5.567, 1.786, 25.527], [2.065, 9.848, 25.453], [1.846, 5.983, 21.221], [8.382, 9.042, 16.861], [3.809, 9.881, 23.5], [7.367, 1.547, 20.15], [0.531, 7.644, 10.528], [1.372, 5.04, 15.186], [5.32, 2.33, 14.926], [2.142, 8.709, 12.386], [0.565, 3.378, 13.398], [2.017, 6.212, 16.795], [4.684, 9.941, 18.341], [10.149, 3.005, 16.363], [1.813, 0.463, 16.584], [5.708, 0.114, 12.732], [9.263, 2.067, 20.33], [3.259, 10.2, 17.317], [3.527, 3.716, 13.556], [5.539, 6.14, 21.66], [5.291, 7.104, 16.212], [8.625, 3.432, 12.398], [1.984, 3.534, 14.321], [8.594, 9.67, 19.676], [3.753, 5.974, 16.14], [6.227, 1.13, 15.725], [5.627, 2.951, 18.071], [6.437, 10.494, 14.378], [0.296, 0.96, 20.033], [3.258, 9.329, 13.763], [10.014, 8.342, 16.924], [0.39, 9.914, 17.11], [5.197, 8.157, 17.761], [0.174, 6.225, 14.56], [7.894, 1.441, 16.213], [1.226, 3.235, 17.0], [0.546, 6.766, 13.001], [7.268, 6.883, 19.957], [4.952, 8.965, 12.572], [8.966, 1.757, 18.351], [1.64, 4.719, 17.82]]}, "structure_after_r2SCAN": {"cell_angstrom": [10.5, 10.5, 31.0], "elements": "Si O O O O Si O Si O O O O O O O O Si O O O O Si Si O Si Si Si Si O O O O O O O O O Si O O O Si Si O O O Si O Si Si Si Si O O Si O O O O O O O Si Si O O Si Si O Si O O O O O O O Hf O O O O O O Hf Hf Hf Hf Hf Hf Hf O O Hf Hf Hf Hf Hf Hf Hf Hf Hf Hf O O O O O Hf O O O Hf O O Hf O O O O O O O O O O O O O Hf O O Hf O O O O O Hf O O O O O O O O O O O Ta Al O Ta Ta Ta O O O Ta O Al O O Al O O O Ta Al O O Al O Al O O O O O", "tags": "000001100110010111111111100010001000000110111110011101001001010011111110221112121112121112222121111112212212211121221112221222122211222211122112111111111111111111111111111111111111", "positions_angstrom": [[9.438, 1.567, 7.609], [3.667, 6.087, 7.769], [10.252, 8.343, 5.989], [7.912, 2.169, 7.762], [0.241, 3.894, 8.89], [8.62, 9.402, 11.782], [2.464, 7.777, 18.034], [0.986, 3.529, 7.517], [6.335, 0.138, 7.524], [7.872, 6.146, 12.563], [5.5, 2.355, 12.109], [3.45, 8.221, 9.292], [4.907, 9.695, 5.632], [0.414, 2.054, 11.296], [9.073, 8.654, 8.488], [2.229, 10.36, 14.828], [6.889, 4.582, 17.986], [8.278, 4.329, 17.204], [1.971, 5.486, 9.56], [4.251, 8.474, 15.135], [4.042, 0.661, 13.207], [8.08, 7.177, 13.83], [9.056, 2.954, 16.928], [8.53, 8.669, 13.245], [0.308, 5.261, 9.714], [6.342, 1.71, 7.879], [2.511, 9.424, 8.702], [1.383, 8.343, 6.192], [7.418, 10.483, 11.579], [2.467, 2.821, 7.639], [5.47, 8.047, 7.572], [5.261, 2.635, 7.063], [6.387, 4.333, 13.46], [9.355, 0.16, 6.828], [1.267, 4.969, 6.843], [10.402, 2.577, 6.753], [9.43, 6.233, 9.229], [3.481, 10.419, 6.044], [10.253, 1.352, 9.003], [1.717, 10.38, 9.808], [4.802, 6.283, 9.874], [2.72, 5.62, 6.522], [1.585, 7.422, 11.805], [10.558, 4.794, 11.225], [5.87, 2.113, 9.454], [2.341, 2.639, 15.62], [3.409, 5.494, 10.397], [7.583, 8.795, 6.243], [6.082, 9.27, 6.708], [5.548, 3.208, 10.628], [5.149, 3.3, 13.585], [9.586, 7.744, 9.742], [2.229, 6.995, 5.758], [9.983, 10.164, 11.26], [9.071, 9.065, 6.9], [2.196, 9.582, 5.473], [2.834, 6.346, 11.667], [1.453, 8.596, 7.798], [3.56, 4.339, 5.856], [6.749, 7.361, 14.792], [3.37, 10.364, 7.684], [8.456, 8.143, 10.796], [4.518, 7.212, 8.581], [3.714, 2.834, 6.542], [0.891, 7.644, 15.818], [6.304, 5.948, 17.356], [10.367, 3.408, 12.066], [7.515, 4.586, 12.314], [4.094, 3.983, 10.526], [0.367, 0.721, 10.362], [6.765, 4.257, 10.88], [3.457, 1.497, 5.613], [0.684, 10.285, 23.48], [4.189, 2.511, 23.689], [10.13, 7.489, 18.188], [6.168, 0.554, 17.177], [4.057, 3.91, 19.96], [7.687, 1.039, 25.069], [9.16, 6.513, 14.802], [7.683, 10.284, 23.482], [9.465, 1.179, 21.77], [5.95, 3.99, 21.783], [2.398, 3.864, 21.855], [5.935, 7.446, 25.5], [7.628, 5.554, 21.362], [4.187, 1.037, 25.068], [8.056, 10.782, 17.972], [7.636, 10.602, 21.317], [2.61, 7.981, 20.023], [2.436, 8.876, 23.965], [9.436, 3.629, 23.985], [9.434, 5.003, 25.454], [2.437, 2.189, 25.504], [9.495, 8.036, 19.917], [5.936, 8.876, 23.965], [0.682, 10.367, 21.422], [2.48, 2.522, 20.026], [5.827, 2.77, 20.08], [5.835, 7.991, 20.055], [4.16, 5.311, 21.364], [4.248, 10.615, 21.408], [7.685, 6.295, 25.079], [4.185, 6.296, 25.079], [5.97, 9.157, 21.782], [9.435, 7.444, 25.5], [5.934, 10.25, 25.432], [9.41, 9.112, 21.884], [2.434, 5.003, 25.454], [5.937, 3.627, 23.986], [4.316, 1.374, 19.622], [0.598, 3.768, 19.901], [2.517, 1.149, 21.529], [0.685, 6.295, 25.078], [4.116, 9.349, 19.764], [4.184, 5.035, 23.5], [0.686, 1.039, 25.068], [0.851, 8.923, 20.049], [5.899, 1.254, 21.651], [9.641, 6.359, 21.18], [0.685, 5.037, 23.498], [5.935, 5.004, 25.453], [7.686, 5.037, 23.499], [2.565, 9.116, 21.853], [0.686, 2.514, 23.689], [9.438, 10.248, 25.433], [2.434, 7.445, 25.498], [2.063, 2.197, 18.036], [4.186, 7.759, 23.683], [0.685, 7.758, 23.681], [9.436, 8.874, 23.965], [4.276, 6.73, 19.858], [7.25, 4.623, 19.624], [2.438, 3.628, 23.985], [9.437, 2.188, 25.507], [7.685, 7.758, 23.682], [7.688, 2.513, 23.69], [9.324, 3.839, 21.735], [6.527, 10.041, 19.434], [0.678, 5.077, 21.43], [5.939, 2.188, 25.507], [2.437, 10.25, 25.433], [2.196, 6.348, 21.173], [8.724, 9.409, 16.844], [4.181, 10.284, 23.48], [7.726, 1.892, 20.126], [0.616, 7.698, 10.457], [1.615, 5.319, 15.1], [5.397, 2.473, 14.919], [2.338, 8.785, 12.317], [0.752, 3.494, 13.366], [2.261, 6.484, 16.742], [5.016, 10.251, 18.306], [10.454, 3.302, 16.314], [2.154, 0.743, 16.524], [5.92, 0.265, 12.756], [9.625, 2.425, 20.306], [3.596, 10.501, 17.279], [3.7, 3.924, 13.472], [5.904, 6.513, 21.65], [5.507, 7.345, 16.223], [8.752, 3.51, 12.418], [2.165, 3.786, 14.263], [8.925, 10.01, 19.655], [4.011, 6.149, 16.172], [6.496, 1.42, 15.699], [6.007, 3.234, 18.054], [6.727, 10.766, 14.37], [0.651, 1.31, 20.004], [3.454, 9.435, 13.694], [10.332, 8.675, 16.919], [0.742, 10.215, 17.101], [5.504, 8.457, 17.737], [0.347, 6.468, 14.554], [8.14, 1.84, 16.185], [1.526, 3.495, 16.974], [0.621, 6.971, 12.964], [7.632, 7.232, 19.945], [5.22, 9.064, 12.701], [9.309, 2.089, 18.32], [1.888, 5.002, 17.765]]}, "run_times": ["melt and quench of 2 cells with the learned potential PET-MAD, 64 runs (180 atoms): 3,320 to 6,117 s each on 4 vCPUs (AMD EPYC, Intel Xeon).", "r²SCAN relaxation, 128 runs (180 atoms): 128 to 906 s each on 16 vCPUs (AMD EPYC, Intel Xeon).", "HSE06 single point, 4 runs (180 atoms): 454 to 671 s each on 16 vCPUs (AMD EPYC)."]}